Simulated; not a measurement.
{"formula": "BaSr2Si3O9", "space_group": "P-1", "property": "large polarons", "method": {"name": "r²SCAN, by Fröhlich's model and Feynman's solution of it, from the band masses, the Born charges and the vibrations at Γ", "program": "dft", "known_error": "In our tests on six simple semiconductors and halides, the electrons' coupling lay within 20% of the value that follows from measurements in five (listed by Devreese, arXiv:cond-mat/0004497) and was half of it in CuCl (whose measured phonon we took from memory), and holes, edges of d or f bands and compounds of Pb, Bi or Po weren't tested."}, "notes": ["Masses are in electron masses, at the polar phonons' energy from each band edge, and α is the Fröhlich coupling. The model leaves out short-range forces, which can trap a carrier whatever its α.", "The remaining notes are on the crystal's structure and ground state.", "The gap in r²SCAN is typically 20 to 30% too narrow, by our tests."], "caution": "Some of these results are doubtful; see the notes after them.", "structure": {"cell": {"a": 6.93, "b": 6.949, "c": 9.882, "alpha": 82.87, "beta": 69.8, "gamma": 77.03}, "sites": [["Ba", "2i", 0.1932, 0.0617, 0.1529], ["Sr", "2i", 0.2548, 0.736, 0.5019], ["Sr", "2i", 0.4307, 0.571, 0.831], ["Si", "2i", 0.013, 0.5597, 0.2025], ["Si", "2i", 0.2233, 0.2293, 0.5238], ["Si", "2i", 0.3415, 0.1058, 0.7853], ["O", "2i", 0.0029, 0.3526, 0.6421], ["O", "2i", 0.109, 0.2431, 0.8734], ["O", "2i", 0.1147, 0.6173, 0.761], ["O", "2i", 0.1532, 0.1209, 0.4207], ["O", "2i", 0.2496, 0.4932, 0.1012], ["O", "2i", 0.3081, 0.0535, 0.6361], ["O", "2i", 0.3824, 0.9149, 0.8875], ["O", "2i", 0.3903, 0.3684, 0.4488], ["O", "2i", 0.4764, 0.7708, 0.2482]], "relaxed_in": "r²SCAN", "starting_structure": "a guess, made by putting other elements into another crystal's structure, and relaxing or resizing it with learned potentials"}, "values": {"electron_frohlich_coupling": 3.24, "electron_polaron_binding_meV": 150, "electron_polaron_mass_m_e": 0.91, "hole_frohlich_coupling": 10.8, "hole_polaron_binding_meV": null, "hole_polaron_mass_m_e": null, "mean_longitudinal_polar_phonon_meV": 44}, "ground_state": {"method": "r²SCAN", "program": "dft", "energy_above_hull_meV_per_atom": 2, "magnetic_order": "none"}, "notes_on_the_results": {"notes": ["ε∞ is 2.82 and ε₀ is 9.95, and 1/ε∞ − 1/ε₀, as a mean over directions, is 0.253. The longitudinal polar modes that screen most lie between 18 and 131 meV. One mean stands for them only roughly.", "Electrons, at Γ: the conductivity mass is 0.45, and α uses ⟨√m⟩² = 0.45. Summed over the polar modes, α is 3.24, and with a mean phonon of 44 meV the length √(ħ/2mω) is 13.9 Å. The polaron is bound by 150 meV, and its mass is 0.91.", "Holes, at Γ: the conductivity mass is 2.6, and α uses ⟨√m⟩² = 5.2. Summed over the polar modes, α is 10.79, and with a mean phonon of 45 meV the length √(ħ/2mω) is 4.0 Å. The polaron is bound by 688 meV, and its mass is 3800. With the band's anisotropy, the coupling is taken to add to the polaron's mass as α = 17.23 would in a round band. By direction and band, the masses run from about 1.0 to 39 or more, so one mass stands for them only roughly. The polaron's binding and mass count as no value, since so strongly coupled a carrier may well trap itself and hop, which a large polaron's model doesn't describe."]}, "run_times": {"this_property": ["r²SCAN DFPT Γ-point phonons, permittivity and Born charges with their ground state (30 atoms, 24 k-points, further k-points of its own for the field's response): 3.7 min on 16 vCPUs (Intel Xeon).", "r²SCAN single point with band energies, 4 runs (30 atoms, 24 k-points): from 19 s (bands at 45 k-points) to 35 s (bands at 189 k-points) on 16 vCPUs (Intel Xeon), summing to 1.8 min.", "Together these used 87 vCPU-minutes."]}}